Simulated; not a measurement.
{"material": "amorphous Ta₂Ti₂O₉ on GaN", "family": "amorphous insulators on GaN and silicon carbide", "design": {"channel": "GaN", "host": "Ta", "guest": "Ti", "share": 0.5, "nitrogen": 0}, "what": "one cell of amorphous Ta₂Ti₂O₉", "formula": "Ta16Ti16O72", "method": "Quenched from the melt with the learned potential PET-MAD, which also gave the vibrations, and relaxed with its cell in r²SCAN (our DFT code). The gap with vibrations is from one snapshot, so its difference from the gap at rest is noisy. A gap is at Γ. It passes over one filled level for every 20 anions, and up to as many empty ones that are spread over fewer than ten atoms. The optical permittivity is from r²SCAN in VASP.", "check_against_measurements": {"summary": "Barriers for holes were compared with 18 photoemission values from three groups, mostly of simple oxides on GaN. A change of insulator within one group's values was 0.63 eV off, against 1.03 eV for predicting no change, but among the metal oxides alone it was hardly better than predicting no change. Barriers for electrons failed the same check (1.6 eV off, no better than no change), and oxynitrides, the interface's own dipole and the other properties are unchecked.", "properties": {"barrier for holes": {"bar": "missed, with an error in a change of 0.63 eV, where 0.5 was allowed and predicting no change gives 1.03", "least_change_taken_as_resolved": "0.65 eV"}}, "failed": {"barrier for electrons": "an error in a change of 1.63 eV, against a bar of 0.50 and 1.60 for predicting no change"}}, "caveats": ["The hybrid's gaps of these glasses can miss those of real films by about 2 eV either way. Silica's is 9.9 eV against a measured 8.9 (Afanas'ev and Stesmans, 2000), and MgO's barriers on GaN are 2.3 eV for holes and 0.1 for electrons, against a measured 1.2 and 2.8 (Supardan and colleagues, 2019)."], "caution": "Some of these results are doubtful; see the notes after them.", "quench_ps": 14.7, "partly_crystallised": false, "density_g_cm3": 5.149, "optical_permittivity_zz": 4.08, "gap_ev": {"r2scan": 3.602, "hse06": 4.782, "dielectric_dependent_pbe0": 5.504, "dielectric_dependent_pbe0_with_vibrations": 5.195}, "cations": {"Ta": {"anions_around": 5.312, "median_bond_angstrom": 1.93}, "Ti": {"anions_around": 4.875, "median_bond_angstrom": 1.857}}, "largest_force_left_ev_angstrom": 0.04, "structure_from_learned_potential": {"lattice_angstrom": [[11.585, 0.0, 0.0], [0.0, 11.585, 0.0], [0.0, 0.0, 11.585]], "sites_fractional": [["O", 0.4455, 0.178, 0.3101], ["O", 0.9883, 0.4085, 0.0673], ["O", 0.5814, 0.56, 0.9682], ["O", 0.6987, 0.1827, 0.4087], ["O", 0.6803, 0.628, 0.2998], ["O", 0.8249, 0.2178, 0.1886], ["O", 0.4635, 0.3606, 0.0298], ["O", 0.78, 0.4449, 0.938], ["Ti", 0.4683, 0.673, 0.0441], ["O", 0.4018, 0.1793, 0.8503], ["Ti", 0.166, 0.7711, 0.6078], ["O", 0.9562, 0.9885, 0.4353], ["O", 0.0778, 0.2033, 0.228], ["Ti", 0.0697, 0.0793, 0.3397], ["Ti", 0.4581, 0.2817, 0.1727], ["O", 0.7968, 0.816, 0.2128], ["Ta", 0.9097, 0.9037, 0.5622], ["O", 0.5343, 0.3275, 0.4819], ["O", 0.2041, 0.3406, 0.6491], ["O", 0.3207, 0.4294, 0.4832], ["Ta", 0.0816, 0.275, 0.0861], ["Ta", 0.1657, 0.195, 0.5951], ["Ti", 0.8258, 0.9108, 0.8677], ["O", 0.8356, 0.5576, 0.1682], ["O", 0.882, 0.9625, 0.7152], ["O", 0.6801, 0.572, 0.7554], ["Ta", 0.0919, 0.6886, 0.3087], ["O", 0.2122, 0.0262, 0.3556], ["O", 0.7281, 0.9136, 0.5394], ["O", 0.8628, 0.2852, 0.7921], ["Ta", 0.3058, 0.1023, 0.9789], ["O", 0.2186, 0.3622, 0.1068], ["O", 0.5344, 0.1582, 0.6452], ["O", 0.8262, 0.7504, 0.7998], ["O", 0.9446, 0.6274, 0.3664], ["O", 0.2019, 0.5739, 0.0371], ["Ta", 0.7767, 0.4155, 0.7603], ["O", 0.9029, 0.7406, 0.5774], ["O", 0.231, 0.7568, 0.8872], ["Ta", 0.596, 0.6187, 0.6085], ["O", 0.5337, 0.737, 0.5059], ["O", 0.3052, 0.8077, 0.6799], ["O", 0.8023, 0.4047, 0.3589], ["Ti", 0.889, 0.5273, 0.0255], ["Ti", 0.3762, 0.0493, 0.3738], ["Ta", 0.2956, 0.488, 0.6333], ["Ta", 0.6647, 0.7012, 0.8726], ["O", 0.6798, 0.2435, 0.0039], ["O", 0.1694, 0.5489, 0.2799], ["O", 0.0377, 0.1527, 0.6903], ["Ti", 0.8849, 0.1361, 0.7363], ["O", 0.5037, 0.9367, 0.7158], ["Ti", 0.8014, 0.5604, 0.3703], ["Ti", 0.3936, 0.3105, 0.4143], ["O", 0.01, 0.7496, 0.1744], ["O", 0.2336, 0.9882, 0.0707], ["O", 0.7811, 0.1475, 0.624], ["O", 0.4759, 0.981, 0.486], ["O", 0.6248, 0.7593, 0.6942], ["O", 0.2172, 0.6092, 0.5822], ["O", 0.0084, 0.9893, 0.2137], ["O", 0.4048, 0.9482, 0.2607], ["Ti", 0.7323, 0.2846, 0.2914], ["Ta", 0.9232, 0.8836, 0.1346], ["O", 0.3475, 0.9759, 0.8636], ["O", 0.8976, 0.5112, 0.7064], ["O", 0.18, 0.1981, 0.9674], ["O", 0.3112, 0.1933, 0.4823], ["O", 0.9641, 0.1835, 0.004], ["Ta", 0.4166, 0.079, 0.7281], ["O", 0.4571, 0.5361, 0.6439], ["O", 0.5881, 0.7425, 0.1062], ["O", 0.8098, 0.0761, 0.874], ["O", 0.3764, 0.8033, 0.046], ["O", 0.7955, 0.0015, 0.0898], ["O", 0.2175, 0.7779, 0.2377], ["O", 0.9406, 0.878, 0.9696], ["Ti", 0.9272, 0.6647, 0.7162], ["O", 0.4066, 0.1503, 0.0898], ["O", 0.0783, 0.1897, 0.4614], ["Ta", 0.6076, 0.3903, 0.9656], ["O", 0.6101, 0.3644, 0.8114], ["Ti", 0.2692, 0.4969, 0.1689], ["O", 0.9905, 0.5969, 0.9142], ["O", 0.2401, 0.5157, 0.7971], ["O", 0.3713, 0.3797, 0.2623], ["O", 0.4027, 0.5785, 0.1473], ["O", 0.7739, 0.667, 0.9952], ["Ti", 0.3033, 0.878, 0.1619], ["Ta", 0.5748, 0.881, 0.5719], ["Ti", 0.3607, 0.8193, 0.8282], ["Ta", 0.8109, 0.1497, 0.0365], ["O", 0.0697, 0.8948, 0.6138], ["Ta", 0.6505, 0.233, 0.5549], ["O", 0.7156, 0.5751, 0.5143], ["O", 0.2714, 0.0803, 0.6611], ["O", 0.4883, 0.7249, 0.8717], ["O", 0.6058, 0.3256, 0.208], ["O", 0.722, 0.3665, 0.6142], ["Ta", 0.154, 0.6142, 0.8915], ["O", 0.6807, 0.8647, 0.9022], ["Ti", 0.7257, 0.6881, 0.1626], ["O", 0.1325, 0.7585, 0.4484], ["O", 0.0807, 0.694, 0.7318]]}, "structure_after_r2scan": {"lattice_angstrom": [[11.083, -0.037, -0.014], [-0.037, 12.035, 0.217], [-0.014, 0.217, 11.642]], "sites_fractional": [["O", 0.4464, 0.1814, 0.3154], ["O", 0.9582, 0.386, 0.0803], ["O", 0.5612, 0.5474, 0.9575], ["O", 0.703, 0.1929, 0.412], ["O", 0.6745, 0.6187, 0.2809], ["O", 0.8226, 0.2123, 0.1887], ["O", 0.4455, 0.3537, 0.0317], ["O", 0.7705, 0.4382, 0.9382], ["Ti", 0.4461, 0.6512, 0.0431], ["O", 0.4141, 0.1676, 0.8611], ["Ti", 0.1617, 0.7661, 0.6022], ["O", 0.954, 0.9903, 0.443], ["O", 0.089, 0.2065, 0.2338], ["Ti", 0.0656, 0.0826, 0.3446], ["Ti", 0.4587, 0.2708, 0.1701], ["O", 0.7884, 0.8072, 0.1966], ["Ta", 0.9092, 0.9077, 0.5706], ["O", 0.5324, 0.3326, 0.4787], ["O", 0.191, 0.3496, 0.6389], ["O", 0.3141, 0.4371, 0.4659], ["Ta", 0.0776, 0.2721, 0.0897], ["Ta", 0.1612, 0.2044, 0.5943], ["Ti", 0.8268, 0.9113, 0.8651], ["O", 0.8527, 0.5636, 0.168], ["O", 0.8823, 0.9713, 0.718], ["O", 0.6805, 0.5774, 0.7533], ["Ta", 0.0975, 0.6932, 0.3097], ["O", 0.2138, 0.0302, 0.3632], ["O", 0.7247, 0.9192, 0.5471], ["O", 0.8566, 0.2855, 0.7963], ["Ta", 0.3141, 0.0906, 0.989], ["O", 0.1932, 0.3877, 0.0862], ["O", 0.5354, 0.1606, 0.6461], ["O", 0.8343, 0.7551, 0.802], ["O", 0.9481, 0.6235, 0.3688], ["O", 0.2814, 0.5818, 0.0104], ["Ta", 0.7744, 0.4165, 0.7635], ["O", 0.8978, 0.7476, 0.5733], ["O", 0.2294, 0.763, 0.881], ["Ta", 0.5964, 0.6238, 0.6053], ["O", 0.5357, 0.7442, 0.5042], ["O", 0.3106, 0.7996, 0.6648], ["O", 0.8067, 0.4075, 0.3525], ["Ti", 0.8914, 0.5158, 0.0286], ["Ti", 0.3821, 0.0489, 0.3733], ["Ta", 0.2845, 0.4909, 0.6147], ["Ta", 0.6565, 0.7003, 0.8772], ["O", 0.6665, 0.2402, 0.0012], ["O", 0.1709, 0.5598, 0.2538], ["O", 0.0401, 0.1575, 0.7039], ["Ti", 0.8827, 0.1411, 0.747], ["O", 0.4977, 0.9352, 0.7217], ["Ti", 0.7995, 0.5578, 0.3627], ["Ti", 0.3869, 0.3158, 0.4097], ["O", 0.02, 0.7748, 0.1915], ["O", 0.2426, 0.9766, 0.0833], ["O", 0.7846, 0.1561, 0.6272], ["O", 0.4668, 0.9837, 0.4968], ["O", 0.619, 0.7584, 0.6968], ["O", 0.1949, 0.6058, 0.5663], ["O", 0.9991, 0.0018, 0.222], ["O", 0.4233, 0.954, 0.2681], ["Ti", 0.7379, 0.2877, 0.29], ["Ta", 0.9153, 0.8976, 0.1397], ["O", 0.3407, 0.9733, 0.8666], ["O", 0.9026, 0.5142, 0.7227], ["O", 0.1917, 0.1916, 0.9893], ["O", 0.3044, 0.2074, 0.486], ["O", 0.962, 0.1827, 0.0025], ["Ta", 0.4189, 0.0793, 0.7355], ["O", 0.4523, 0.5409, 0.6272], ["O", 0.6002, 0.7218, 0.0538], ["O", 0.804, 0.0706, 0.8811], ["O", 0.3897, 0.7922, 0.0671], ["O", 0.7841, 0.0078, 0.1024], ["O", 0.2446, 0.7729, 0.2604], ["O", 0.9392, 0.8866, 0.9792], ["Ti", 0.9172, 0.6669, 0.7087], ["O", 0.4239, 0.1368, 0.0958], ["O", 0.0641, 0.186, 0.467], ["Ta", 0.5939, 0.3885, 0.9594], ["O", 0.5981, 0.3689, 0.8057], ["Ti", 0.2794, 0.4924, 0.1643], ["O", 0.0267, 0.5763, 0.9495], ["O", 0.2469, 0.5198, 0.781], ["O", 0.3547, 0.3648, 0.2498], ["O", 0.4265, 0.5704, 0.1722], ["O", 0.7831, 0.6454, 0.9812], ["Ti", 0.3229, 0.8723, 0.1749], ["Ta", 0.5676, 0.8787, 0.5781], ["Ti", 0.3619, 0.8264, 0.8139], ["Ta", 0.8012, 0.15, 0.0379], ["O", 0.0736, 0.8896, 0.6246], ["Ta", 0.6528, 0.2418, 0.5559], ["O", 0.7164, 0.579, 0.5075], ["O", 0.2696, 0.0937, 0.6674], ["O", 0.4739, 0.7233, 0.8653], ["O", 0.6068, 0.3293, 0.2035], ["O", 0.7252, 0.3707, 0.6153], ["Ta", 0.1752, 0.6138, 0.8831], ["O", 0.6791, 0.8597, 0.8985], ["Ti", 0.7293, 0.678, 0.1453], ["O", 0.1234, 0.7703, 0.4465], ["O", 0.0774, 0.6859, 0.7357]]}, "notes_on_the_results": {"known_limit": "Against 12 measured cases on GaN and SiC, ten of this method's conduction edges were within about 0.8 eV, as often high as low. MgO's was about 3 eV too low, and that of an oxide of Al and Ti 1.5 eV too high. So a change in the barrier for electrons between insulators was no better than predicting none. "}, "run_times": ["r²SCAN and HSE06 on the channel's crystal in our DFT code (4 atoms): 11 s on 16 vCPUs (Intel Xeon).", "melt, quench and vibrations of the glass with PET-MAD, 6 runs (104 atoms): 1,567 to 2,513 s each on 4 vCPUs (AMD EPYC).", "r²SCAN relaxation of the glass in our DFT code, 6 runs (104 atoms): 155 to 322 s each on 16 vCPUs (AMD EPYC, Intel Xeon).", "levels of the glass in our DFT code, once with HSE06 and twice with dielectric-dependent PBE0, 6 runs (104 atoms): 269 to 443 s each on 16 vCPUs (AMD EPYC, Intel Xeon).", "melt and quench of the insulator on the channel with PET-MAD, 10 runs (281 atoms): 1,079 to 3,515 s each on 16 vCPUs (AMD EPYC).", "r²SCAN relaxation of the stack in our DFT code, 10 runs (371 atoms): 347 to 838 s each on 16 vCPUs (AMD EPYC, Intel Xeon)."]}